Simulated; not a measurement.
{"formula": "CaCuAs2O7", "space_group": "P2_1/c", "property": "a calculation that gave no result", "of": {"calculation": "magnetocrystalline anisotropy", "settings": {"functional": "r2SCAN", "self-consistent": false}}, "method": {"name": "magnetocrystalline anisotropy, for the crystal as relaxed in r²SCAN+U (U = 3 eV on Cu)", "program": "dft"}, "notes": ["The remaining notes are on the crystal's structure and ground state.", "In our tests on ten oxides and oxychlorides of divalent Cu, the gap in r²SCAN with a U missed measured ones by 0.4 eV on average, and was from 1.0 too narrow to 0.4 too wide.", "r²SCAN+U can choose the wrong magnetic order, or give one to a crystal that really has none."], "structure": {"cell": {"a": 7.234, "b": 8.932, "c": 9.275, "beta": 109.55}, "sites": [["Ca", "4e", 0.2495, 0.0658, 0.4432], ["Cu", "4e", 0.2135, 0.0522, 0.8171], ["As", "4e", 0.0211, 0.6992, 0.4545], ["As", "4e", 0.4189, 0.7385, 0.7342], ["O", "4e", 0.0025, 0.5886, 0.3044], ["O", "4e", 0.01, 0.6195, 0.9138], ["O", "4e", 0.153, 0.1786, 0.9651], ["O", "4e", 0.2486, 0.6407, 0.5809], ["O", "4e", 0.3477, 0.5816, 0.2159], ["O", "4e", 0.3681, 0.2295, 0.8005], ["O", "4e", 0.4256, 0.6432, 0.8902]], "relaxed_in": "r²SCAN+U (U = 3 eV on Cu)", "starting_structure": "a measured one from the Crystallography Open Database"}, "ground_state": {"method": "r²SCAN+U", "program": "dft", "energy_above_hull_meV_per_atom": 8, "magnetic_order": "antiferromagnetic"}, "notes_on_the_results": {"notes": ["The anisotropy is not settled, since second variation couldn't be solved, and self-consistent runs alone aren't made for an order of so low a symmetry. The finest k-mesh has 20 points, with a smearing of 0.05 eV."]}, "run_times": {"this_calculation": ["r²SCAN single point with force-theorem magnetic anisotropy, stopped by an error (44 atoms, 20 k-points, spin-polarised): 3.3 min on 16 vCPUs (AMD EPYC).", "r²SCAN single point (44 atoms, 20 k-points, spin-polarised): 69 s on 16 vCPUs (AMD EPYC).", "pymatgen, Ewald sums of magnetic dipoles: 1 s on 4 vCPUs (AMD EPYC).", "Together these used 72 vCPU-minutes."]}}